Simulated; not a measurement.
{"formula": "LaPdAuSi2", "space_group": "I-4m2", "property": "orbital make-up of the electronic states", "method": {"name": "r²SCAN, with Löwdin's projections of the states", "program": "our DFT code", "known_error": "In our tests on 61 crystals, our DFT code and VASP agreed within 0.05 eV on a centre and 1 point on a share nine times in ten, but another choice of orbitals often changes a share by 10 to 60% of itself, and typically moves a centre by 0.1 eV, or by 0.3 for an early metal's d and 0.7 for a metal's p."}, "notes": ["Our DFT code projects the states on free atoms' orbitals, made orthogonal by Löwdin's method, and our own script averages over energy, so counts and shares are approximate.", "A shell's centre is the mean energy of the middle 80% of its filled states, over all its element's atoms, and its marks are the means around their 10% and 90% points. Its count includes its share of the bonds, so a formally empty shell has one too.", "Energies are from the Fermi level, and states are counted down to −12 eV, or −17 for La 5d and Si 3p. A shell may have gaps between its marks, so its centre is a mean and needn't be a level. Weight in a distant band can pull a mark far out, and the centre too.", "Densities of states are of both spins, and are converged to about 5%, except beside narrow peaks and in dips. Those at the Fermi level are averaged over about 0.1 eV, so beside a steep edge they take in its tail.", "The rest of the states lies in shells that aren't named, such as most elements' outer s, or in no orbital, as between the atoms. Most metals' empty p shells aren't projected on, so their neighbours' counts and shares take in part of that weight.", "The d shell of La is wide enough to take in part of the neighbours' states, so its weight in the filled states and at the Fermi level can be too high.", "The f shell of La is empty in the free atom, so its count is mixed in from other states, and its weight in the filled states and at the Fermi level depends much on the projection.", "These states are calculated without spin–orbit coupling, which would split Au 5d."], "structure": {"cell": {"a": 4.322, "c": 10.116}, "sites": [["La", "2a", 0, 0, 0], ["Pd", "2c", 0, 0.5, 0.25], ["Au", "2d", 0, 0.5, 0.75], ["Si", "4e", 0, 0, 0.3821]], "relaxed_in": "r²SCAN", "starting_structure": "a calculated one from the Open Quantum Materials Database"}, "values": {"filled_shells": {"La 5d": {"electrons_per_atom": 2.2, "centre_eV": -2.73, "lower_mark_eV": -8.0, "upper_mark_eV": -0.4}, "La 4f": {"electrons_per_atom": 0.2, "centre_eV": -2.23, "lower_mark_eV": -6.2, "upper_mark_eV": -0.2}, "Pd 4d": {"electrons_per_atom": 9.3, "centre_eV": -3.42, "lower_mark_eV": -5.1, "upper_mark_eV": -1.5}, "Au 5d": {"electrons_per_atom": 9.5, "centre_eV": -5.55, "lower_mark_eV": -6.7, "upper_mark_eV": -3.4}, "Si 3p": {"electrons_per_atom": 3.0, "centre_eV": -3.52, "lower_mark_eV": -7.0, "upper_mark_eV": -0.7}}, "states_at_the_fermi_level_per_eV_per_atom": 0.36, "mean_states_per_eV_per_atom_in_ranges_from_the_fermi_level": {"−1.5 to 0 eV": 0.6, "−0.3 to 0 eV": 0.37, "0 to 0.3 eV": 0.34, "0 to 1.5 eV": 0.29}, "shares_at_the_fermi_level_percent": {"Si 3p": 34, "La 5d": 27, "Pd 4d": 14, "Au 5d": 6, "La 4f": 5, "the rest": 15}, "states_at_the_fermi_level_per_eV_per_atom_of_its_element": {"La 5d": 0.48, "La 4f": 0.084, "Pd 4d": 0.24, "Au 5d": 0.1, "Si 3p": 0.3}}, "ground_state": {"method": "r²SCAN", "program": "our DFT code", "energy_above_hull_meV_per_atom": 0, "magnetic_order": "none"}, "notes_on_the_results": {"notes": ["Within 1.5 eV of the Fermi level the density of states, per eV and atom and averaged over about 0.1 eV, is highest (0.90) at −0.90 eV. It stays above half of that from −1.48 to −0.48 eV. Within 1.5 eV of the Fermi level it is lowest (0.21) at +1.05 eV."]}, "run_times": {"this_property": ["Our DFT code, r²SCAN single point with density of states (5 atoms, 9×9×9 k-mesh, 17×17×17 k-mesh for the density of states): 35 s on 4 vCPUs (AMD EPYC)."]}}